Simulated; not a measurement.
{"formula": "AuRu2O3F6", "space_group": "Cm", "property": "Mössbauer parameters", "of": {"nucleus": "197Au"}, "method": {"name": "r²SCAN", "program": "dft", "known_error": "Those of linear gold(I) were 11 to 38% too small, and those of square-planar gold(III) up to 1.9 mm/s off, most of all where the measured one is near zero. These runs use the DFT code's usual PAW data, as the ground state did."}, "notes": ["The hyperfine field rests on the calculated magnetic order, leaves out its orbital and dipolar parts, which can be as large, and isn't given as a value. It has hardly been tested at this nucleus, and may be several times off.", "Spin–orbit coupling is left out, which can move the gradients at and beside Au. In our tests it moved some heavy elements' by next to nothing, and Bi's in Bi₂Se₃ by over half.", "The gradients are those of the magnetic state, whose order, uneven filling of the orbitals or slight distortion can give a site a gradient or an asymmetry that the structure's symmetry forbids.", "The line was fitted to shifts from −1.47 to +2.45 mm/s, so one outside that range may be further off.", "The remaining notes are on the crystal's structure and ground state.", "The magnetic orders were compared without spin–orbit coupling, which is strong on Ru, and can change which is lowest.", "r²SCAN can choose the wrong magnetic order, or give one to a crystal that really has none."], "caution": "The crystal's structure or ground state is in some doubt; see the notes after the results.", "values": {"sites": {"Au": {"isomer_shift_mm_per_s": null, "quadrupole_splitting_mm_per_s": -0.71, "Vzz_1e21_V_per_m2": -6.55, "asymmetry": 0.31, "Vzz_axis": "along a", "contact_hyperfine_field_T": null}}}, "structure": {"cell": {"a": 9.005, "b": 5.48, "c": 7.48, "beta": 109.15}, "sites": [["Au", "2a", 0, 0, 0], ["Ru", "2a", 0.3281, 0, 0.6588], ["Ru", "2a", 0.5997, 0, 0.4031], ["O", "2a", 0.4209, 0, 0.473], ["O", "4b", 0.1919, 0.25, 0.5664], ["F", "2a", 0.2821, 0, 0.888], ["F", "2a", 0.7653, 0, 0.303], ["F", "4b", 0.4957, 0.2395, 0.7939], ["F", "4b", 0.4966, 0.2423, 0.205]], "relaxed_in": "r²SCAN", "starting_structure": "a calculated one from the Alexandria database"}, "ground_state": {"method": "r²SCAN", "program": "dft", "energy_above_hull_meV_per_atom": 56, "magnetic_order": "ferrimagnetic"}, "notes_on_the_results": {"notes": ["The parameters are for atoms at rest. Velocities are for the γ ray of 77.3 keV. The splitting has the sign of eQVzz, for the ground level's tabulated quadrupole moment Q of +547 mb (Stone, IAEA, INDC(NDS)-0833, 2021).", "At Au the isomer shift comes out as −5.16 mm/s.", "At Au the calculation gives a contact hyperfine field of −160.7 T, counted as positive along the crystal's net spin moment.", "By Löwdin's projections in the DFT code, Au's d orbitals hold 9.19 electrons, and dxy + dx²−y² − (dxz + dyz)/2 − dz² is −0.48, with z along the axis of Vzz. These counts move charge from anions to cations, so they compare only between sites with like neighbours, and to about 0.03 electron. A positive imbalance makes Vzz more positive, but uneven p orbitals, which aren't counted, often outweigh it.", "The isomer shift is against a source in Pt, from the density at the nucleus by a straight line that is fitted to the measured shifts of 12 sites. It misses those by nearly a fifth of their range, so the shift isn't given as a value.", "The remaining notes are on the crystal's structure and ground state.", "The crystal's relaxation began in space group C2/m with 12 atoms in the primitive cell, and didn't keep that symmetry.", "Without a U, the gap in r²SCAN of a compound with moments on an open d shell can be several times too narrow.", "We don't give the ground state's band gap and the band gap with spin–orbit coupling, which are in doubt."]}, "run_times": {"this_property": ["r²SCAN single point with electric field gradients (12 atoms, 240 k-points, spin-polarised): 3.7 min on 4 vCPUs (Intel Xeon).", "r²SCAN single point (12 atoms, 240 k-points, spin-polarised): 34 s on 16 vCPUs (AMD EPYC).", "Together these used 24 vCPU-minutes."]}}